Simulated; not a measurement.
{"material": "amorphous Si₈₁N₁₉ at 2.563 g/cm³", "family": "covalent amorphous films", "design": {"base": "Si", "second": "N", "second_percent": 19, "third": null, "third_percent": 0, "fourth": null, "fourth_percent": 0, "packing": 103}, "nominal_atomic_percent": {"N": 19.0, "Si": 81.0}, "method": "One cell of this glass, which learned potentials quenched from the melt and DFT then relaxed. One cell's values scatter about the glass's. Springs hindered gas molecules from forming while it was hot, and where there is Si they also hinder any O from bonding to C or H. The density is an input. So fast a quench leaves far more dangling bonds than a real film has, and the composition may really crystallise or unmix. VASP then calculated the cells in r²SCAN+rVV10 at one k-point, without spin. A cell counts as relaxed if no force is over 0.15 eV/Å. A learned potential proposes how the ions follow a strain or a field, and directions in which it slides are pinned. That can leave one cell's modulus a fifth too high. The moduli are Voigt's averages, an upper bound. Neighbours are counted within 0.4 Å of the sum of their covalent radii but not across four-membered rings, and their means are over the atoms other than hydrogen. The mean bond length averages each kind of bond's median, and leaves out bonds to hydrogen. The formation energy is from the elements' crystals and molecules, whose runs had their own cutoff and k-meshes, with no correction. The electrons' responses are plain r²SCAN's. The spectrum is of independent electrons on a finer mesh, with the empty bands raised by HSE06's shift. The index is at 633 nm, from ε∞ in a finite field, with that spectrum's dispersion. A defect's absorption can pull a cell's index below √ε∞.", "check_against_measurements": {"summary": "Against measurements on deposited films, at their measured densities, this method's mean error, and its root-mean-square error in a change, were: Young's modulus 15% high and 31% (9 cases, and 4 with no value); index 31% high and 76% (10 cases, and 7 with no value); dielectric constant κ 4% low and 23% (13 cases, and 1 with no value). Over amorphous materials of all sorts, they were 1% high and 2% for 50 bond lengths, and 1% high and 13% for 53 coordination numbers. The index did no better than predicting no change. No formation energy or thermal conductivity was compared.", "properties": {"Young's modulus": {"bar": "missed, with an error in a change of 31%, against a bar of 22% and 143% for predicting no change", "least_change_taken_as_resolved": "37%"}, "dielectric constant κ": {"bar": "missed, with an error in a change of 23%, against a bar of 15% and 40% for predicting no change", "least_change_taken_as_resolved": "27%"}, "mean bond length": {"bar": "missed, with an error in a change of 2.7% among films, against a bar of 2% and 22% for predicting no change", "least_change_taken_as_resolved": "4%"}, "mean coordination number": {"bar": "missed, with an error in a change of 13% (15% among films), against a bar of 10% and 69% for predicting no change", "least_change_taken_as_resolved": "17%"}}, "failed": {"refractive index": "an error in a change of 76%, against a bar of 3.5% and 18% for predicting no change"}}, "atoms_in_the_cell": {"N": 20, "Si": 83}, "density_g_per_cm3": 2.563, "youngs_modulus_gpa": 142.666, "mean_coordination": 3.786, "mean_bond_length_angstrom": 2.169, "formation_energy_ev_per_atom": -0.112, "pressure_gpa": 1.101, "bulk_modulus_gpa": 102.694, "shear_modulus_gpa": 56.236, "hse06_gap_between_levels_at_gamma_ev": 0.155, "failures": ["It gave no response to a field. Its gap in r²SCAN is under 0.25 eV, which is too narrow for a finite field."], "structure_from_the_learned_potential": {"cubic_cell_side_angstrom": 11.916, "positions_angstrom": {"N": [[1.17, 11.87, 6.498], [5.205, 9.602, 1.009], [8.576, 11.783, 9.843], [6.477, 11.825, 11.775], [4.569, 4.93, 10.058], [7.888, 9.286, 8.647], [3.833, 7.182, 2.055], [3.08, 5.047, 0.444], [9.356, 2.291, 8.483], [2.347, 9.756, 1.479], [10.277, 0.351, 5.739], [10.357, 9.577, 9.927], [1.481, 7.394, 0.331], [7.505, 4.261, 9.003], [11.02, 11.777, 8.394], [6.454, 6.978, 9.585], [7.658, 2.301, 10.906], [5.467, 9.614, 10.161], [7.913, 9.52, 11.443], [4.009, 7.434, 11.094]], "Si": [[11.424, 7.252, 7.512], [1.864, 9.47, 9.009], [2.788, 4.142, 1.93], [8.634, 3.193, 9.77], [6.79, 4.342, 5.636], [8.69, 11.738, 6.427], [10.388, 8.489, 4.22], [11.633, 10.785, 9.715], [8.522, 9.463, 3.048], [8.851, 6.641, 0.704], [7.976, 6.137, 6.621], [10.04, 3.339, 1.331], [3.354, 5.969, 3.267], [3.815, 6.611, 7.003], [7.015, 5.403, 2.915], [1.379, 5.34, 9.474], [5.185, 8.46, 7.039], [7.046, 8.052, 5.729], [1.102, 4.626, 5.797], [4.378, 4.757, 8.332], [10.822, 7.929, 9.689], [9.618, 0.918, 1.326], [5.734, 1.335, 8.483], [7.148, 0.624, 5.004], [7.595, 3.386, 0.387], [0.524, 3.468, 8.321], [6.611, 2.512, 2.283], [5.289, 0.551, 6.279], [6.934, 7.684, 3.417], [8.957, 8.945, 0.82], [3.323, 0.828, 0.763], [6.32, 8.627, 9.006], [4.484, 10.225, 3.887], [2.291, 10.205, 3.17], [10.39, 11.152, 2.824], [3.225, 3.644, 5.508], [6.327, 3.567, 7.88], [10.21, 5.51, 6.457], [9.408, 0.561, 8.482], [1.185, 6.316, 4.194], [10.181, 2.063, 5.25], [1.507, 0.954, 5.091], [11.407, 0.302, 11.658], [4.65, 5.404, 5.143], [5.325, 6.33, 10.71], [4.269, 10.394, 6.204], [9.606, 6.138, 10.487], [10.696, 9.163, 6.424], [6.282, 10.085, 11.639], [6.764, 5.602, 0.547], [0.763, 8.501, 3.708], [3.109, 4.358, 10.769], [6.736, 11.045, 3.294], [2.467, 11.21, 7.497], [3.613, 10.379, 0.527], [10.487, 3.974, 11.017], [1.07, 1.004, 1.376], [0.301, 2.876, 4.474], [10.332, 3.225, 7.296], [7.932, 2.677, 4.323], [3.796, 9.124, 10.522], [0.635, 11.761, 3.311], [8.698, 10.046, 9.976], [9.337, 5.217, 2.523], [11.439, 11.414, 6.74], [11.021, 10.02, 0.868], [7.767, 5.966, 8.977], [0.974, 8.713, 1.354], [8.444, 9.465, 6.956], [3.425, 1.152, 8.758], [10.683, 6.115, 4.194], [2.648, 2.054, 10.785], [3.12, 6.783, 0.522], [0.595, 6.966, 10.851], [0.56, 3.175, 2.141], [3.736, 1.564, 4.687], [7.231, 0.432, 1.395], [1.766, 7.23, 8.026], [4.234, 2.233, 2.416], [7.149, 0.735, 10.403], [2.781, 3.126, 7.718], [4.99, 8.482, 2.384], [0.277, 2.364, 10.432]]}}, "structure_relaxed_by_dft": {"cubic_cell_side_angstrom": 11.916, "positions_angstrom": {"N": [[1.16, 11.897, 6.518], [5.199, 9.604, 1.036], [8.58, 11.775, 9.852], [6.475, 11.801, 11.758], [4.572, 4.938, 10.072], [7.895, 9.287, 8.657], [3.835, 7.178, 2.075], [3.084, 5.043, 0.458], [9.35, 2.283, 8.49], [2.366, 9.729, 1.475], [10.266, 0.357, 5.739], [10.375, 9.579, 9.92], [1.47, 7.385, 0.327], [7.511, 4.258, 9.036], [10.996, 11.753, 8.378], [6.453, 6.976, 9.571], [7.671, 2.284, 10.907], [5.461, 9.585, 10.165], [7.912, 9.499, 11.457], [4.002, 7.44, 11.107]], "Si": [[11.441, 7.274, 7.504], [1.865, 9.456, 8.997], [2.794, 4.13, 1.955], [8.655, 3.197, 9.788], [6.795, 4.31, 5.731], [8.667, 11.745, 6.415], [10.372, 8.457, 4.224], [11.657, 10.791, 9.697], [8.577, 9.546, 3.071], [8.814, 6.631, 0.739], [8.018, 6.123, 6.62], [9.917, 3.339, 1.274], [3.362, 5.953, 3.282], [3.864, 6.57, 6.986], [7.125, 5.613, 2.82], [1.419, 5.327, 9.446], [5.186, 8.463, 7.035], [7.078, 8.047, 5.763], [1.078, 4.629, 5.825], [4.41, 4.736, 8.348], [10.854, 7.938, 9.699], [9.637, 0.935, 1.201], [5.719, 1.307, 8.5], [7.133, 0.643, 4.99], [7.543, 3.345, 0.413], [0.555, 3.475, 8.253], [6.576, 2.42, 2.26], [5.288, 0.537, 6.286], [6.919, 7.797, 3.454], [8.954, 8.92, 0.842], [3.327, 0.813, 0.764], [6.324, 8.627, 8.995], [4.418, 10.26, 3.898], [2.234, 10.227, 3.159], [10.328, 11.259, 2.783], [3.216, 3.645, 5.553], [6.333, 3.536, 7.923], [10.264, 5.51, 6.467], [9.388, 0.551, 8.472], [1.231, 6.337, 4.25], [10.158, 2.076, 5.249], [1.482, 0.969, 5.087], [11.455, 0.336, 11.606], [4.689, 5.367, 5.12], [5.327, 6.342, 10.714], [4.248, 10.386, 6.21], [9.591, 6.172, 10.501], [10.695, 9.168, 6.412], [6.274, 10.06, 11.648], [6.719, 5.529, 0.513], [0.73, 8.482, 3.691], [3.11, 4.355, 10.781], [6.708, 11.049, 3.293], [2.46, 11.221, 7.503], [3.619, 10.386, 0.523], [10.497, 4.012, 11.022], [1.075, 0.967, 1.376], [0.288, 2.884, 4.464], [10.316, 3.226, 7.305], [7.875, 2.714, 4.307], [3.782, 9.129, 10.517], [0.581, 11.766, 3.328], [8.705, 10.04, 9.992], [9.418, 5.223, 2.528], [11.432, 11.413, 6.725], [10.996, 10.033, 0.856], [7.773, 5.966, 8.97], [0.972, 8.729, 1.323], [8.46, 9.487, 6.971], [3.419, 1.116, 8.81], [10.738, 6.115, 4.193], [2.616, 2.062, 10.801], [3.121, 6.781, 0.538], [0.634, 6.959, 10.816], [0.573, 3.163, 2.109], [3.711, 1.568, 4.707], [7.275, 0.371, 1.37], [1.796, 7.195, 7.975], [4.214, 2.204, 2.443], [7.149, 0.724, 10.392], [2.825, 3.089, 7.746], [4.946, 8.515, 2.419], [0.251, 2.382, 10.359]]}}, "run_times": ["melt and quenches on learned NEPs in LAMMPS, and an anneal on PET-MAD-S 1.6, 6 runs (97 to 104 atoms): 3,603 to 4,272 s each on 4 vCPUs (AMD EPYC, Intel Xeon).", "r²SCAN+rVV10 relaxation in VASP, 6 runs (97 to 104 atoms): 481 to 1,480 s each on 16 vCPUs (AMD EPYC).", "r²SCAN response to a field in VASP, with no result, 2 runs: 84 to 4,880 s each on 16 vCPUs (AMD EPYC, Intel Xeon).", "r²SCAN+rVV10 elastic constants in VASP, 6 runs (97 to 104 atoms): 969 to 1,223 s each on 16 vCPUs (AMD EPYC).", "HSE06 levels in VASP, 4 runs (97 to 104 atoms): 96 to 192 s each on 16 vCPUs (AMD EPYC, Intel Xeon).", "r²SCAN optical spectrum in VASP, 4 runs (97 to 104 atoms): 686 to 1,276 s each on 16 vCPUs (AMD EPYC).", "r²SCAN response to a field in VASP, 2 runs (97 atoms): 1,144 to 1,988 s each on 16 vCPUs (AMD EPYC, Intel Xeon).", "r²SCAN+rVV10 force constants in VASP, 2 runs (97 atoms): 832 to 1,114 s each on 16 vCPUs (AMD EPYC)."]}